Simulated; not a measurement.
{"formula": "Ca8AuSn2", "space_group": "C2/m", "property": "Bader charges", "method": {"name": "r²SCAN, with Bader's analysis of the density", "program": "our DFT code", "known_error": "In our tests on over 100 crystals, our DFT code's and VASP's mean charges of an element differed by 0.01 e in the median, and by about 0.3 e at most, in perchlorates, where our DFT code's match a calculation with all the electrons."}, "notes": ["Sites are numbered by element in the order of the structure's list, and are given only where an element's atoms differ by 0.05 e or more.", "A Bader charge is not an oxidation state: in a salt it's usually smaller, and in an alloy it also counts how the atoms share the space.", "Our own script averages the atoms' charges, and gives any maximum of the density on a bond between two like atoms of a non-metal or metalloid to those atoms.", "Electrons between the atoms, as in an electride, count as an atom's unless the density has a maximum there.", "The values leave out spin–orbit coupling."], "caution": "The crystal's structure or ground state is in some doubt; see the notes after the results.", "values": {"mean_charges_e": {"Ca": 1.18, "Au": -3.76, "Sn": -2.84}, "charges_of_unlike_sites_e": {"Ca1": 1.1, "Ca2": 1.25, "Ca3": 1.2, "Ca4": 1.17}, "mean_basin_volumes_Å3": {"Ca": 19.3, "Au": 70.4, "Sn": 63.9}}, "structure": {"cell": {"a": 19.297, "b": 5.281, "c": 7.252, "beta": 107.41}, "sites": [["Ca", "4i", 0.0933, 0, 0.4283], ["Ca", "4i", 0.1529, 0, 0.9534], ["Ca", "4i", 0.2904, 0, 0.7038], ["Ca", "4i", 0.474, 0, 0.2044], ["Au", "2a", 0, 0, 0], ["Sn", "4i", 0.3144, 0, 0.2875]], "relaxed_in": "r²SCAN", "starting_structure": "a calculated one from the Alexandria database"}, "ground_state": {"method": "r²SCAN", "program": "our DFT code", "energy_above_hull_meV_per_atom": 50, "magnetic_order": "ferromagnetic", "kind_of_order_is_decided_in_this_method": false}, "notes_on_the_results": {"notes": ["The remaining notes are on the crystal's structure and ground state.", "The magnetic order is undecided, since the lowest states are too close to rank with confidence. DFT often gives a metal weak moments that the real one lacks, so this one's may not be real."]}, "run_times": {"this_property": ["Our DFT code, r²SCAN single point with Bader charges (11 atoms, 240 k-points, spin-polarised): 2.5 min on 16 vCPUs (AMD EPYC)."]}}